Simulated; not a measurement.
{"formula": "Sr2Rh4SnSb3", "space_group": "P-4m2", "property": "relaxed structure and formation energy", "method": {"name": "r²SCAN", "program": "dft", "known_error": "On compounds other than oxides and halides in our tests, it missed measured formation enthalpies by 0.06 eV per atom and volumes by 1.6% on average. Its competing phases and elements may have used any of our builds. Put on one zero, their energies agreed within 0.13 meV per atom in nine of ten, but about one magnetic run in fifty ended in another state."}, "notes": ["A learned potential took the relaxation's first steps, and DFT finished it. No distortion of lower symmetry was looked for, except any that an order of spins or orbitals brings, so the crystal may be unstable against one.", "The values with spin–orbit coupling rest on a further run, with no atom moved and the spins started along c. All the others leave it out.", "The hull is built from a list of measured and predicted phases of these elements, in the same method. Most of those were relaxed by a learned potential and then loosely by DFT, which in a few left the potential's cell as it was.", "In our tests the cohesive energies of 22 transition metals missed by 0.4 eV per atom on average, and a compound carries its elements' errors in proportion.", "The states at the Fermi level are averaged over about 0.1 eV.", "A label such as Rh1 counts that element's sites, in the structure's order.", "The formation energy is relative to fcc Sr (ferromagnetic in r²SCAN, unlike the real metal; the moments lower that metal by about 8 meV per Sr atom), fcc Rh, grey Sn and rhombohedral Sb.", "Our list of phases has no other structure of this formula, so none was compared.", "r²SCAN puts grey tin, the reference for Sn, about 0.1 eV per atom too far below white tin, the metal (against the real difference in Mehl et al., arXiv:2010.07168). So a metal's formation energy can be about 0.1 eV too high for each Sn atom, as our fit to measured intermetallics also finds, with a wide scatter. That changes its energy above the hull only where elemental Sn is a competing phase."], "caution": "Some of these results are doubtful; see the notes after them.", "values": {"formation_energy_eV_per_atom": -0.771, "energy_above_hull_meV_per_atom": 0, "cohesive_energy_eV_per_atom": 4.4, "band_gap_eV": 0.0, "states_at_fermi_level_per_eV_per_atom": 0.55, "unenhanced_sommerfeld_coefficient_mJ_per_K2_per_mol_of_atoms": 1.3, "density_g_per_cm3": 8.07, "volume_Å3_per_atom": 22.02, "magnetic_order": "ferromagnetic", "kind_of_order_is_decided_in_this_method": false, "net_moment_μB_per_formula_unit": 0.57, "formation_energy_with_spin_orbit_eV_per_atom": -0.766, "band_gap_with_spin_orbit_eV": 0.0, "states_at_fermi_level_with_spin_orbit_per_eV_per_atom": 0.56, "dimensions_of_bonding": 3, "is_polar": false, "nearest_neighbours_Å": {"Rh–Sb": 2.62, "Rh–Sn": 2.65, "Sr–Sb": 3.45}, "neighbours": {"Sr": "6 Sb (4 at 3.45 and 2 at 3.53 Å), 8 Rh (4 at 3.47 and 4 at 3.50 Å) and 2 Sn at 3.53 Å [1 more Sb at 4.04 Å]", "Rh1 and Rh2": "4 Sb at 2.65 Å, 4 Rh at 3.20 Å and 4 Sr at 3.50 Å", "Rh3": "3 Sb (1 at 2.62 and 2 at 2.65 Å), 2 Sn at 2.65 Å and 4 Sr at 3.47 Å", "Sn": "4 Rh at 2.65 Å, 4 Sb at 3.20 Å and 4 Sr at 3.53 Å [distorted cuboctahedron]", "Sb1": "4 Rh at 2.65 Å, 4 Sn at 3.20 Å and 4 Sr at 3.53 Å [distorted cuboctahedron]", "Sb2": "5 Rh (1 at 2.62 and 4 at 2.65 Å) and 4 Sr at 3.45 Å [1 more Sr at 4.04 Å]"}, "lowest_mixture_of_other_formulas": [{"formula": "SrRh2Sb2", "space_group": "P4/nmm", "share_of_atoms": 0.5, "formation_energy_eV_per_atom": -0.785, "structure_is_from": "OQMD"}, {"formula": "SrRh2SnSb", "space_group": "P4/nmm", "share_of_atoms": 0.5, "formation_energy_eV_per_atom": -0.749, "structure_is_from": "OQMD"}], "energy_above_that_mixture_meV_per_atom": -4}, "structure": {"cell": {"a": 4.529, "c": 10.736}, "sites": [["Sr", "2g", 0, 0.5, 0.2484], ["Rh", "1a", 0, 0, 0], ["Rh", "1b", 0.5, 0.5, 0], ["Rh", "2g", 0, 0.5, 0.6282], ["Sn", "1c", 0.5, 0.5, 0.5], ["Sb", "1d", 0, 0, 0.5], ["Sb", "2g", 0, 0.5, 0.8722]], "relaxed_in": "r²SCAN", "before_relaxation": {"source": "a calculated one from the Alexandria database", "space_group": "P-4m2", "cell": {"a": 4.53, "c": 10.929}, "sites": [["Sr", "2g", 0, 0.5, 0.2491], ["Rh", "1a", 0, 0, 0], ["Rh", "1b", 0.5, 0.5, 0], ["Rh", "2g", 0, 0.5, 0.6299], ["Sn", "1c", 0.5, 0.5, 0.5], ["Sb", "1d", 0, 0, 0.5], ["Sb", "2g", 0, 0.5, 0.8707]]}}, "notes_on_the_results": {"notes": ["The relaxed crystal is itself among the listed phases, one from Alexandria.", "The magnetic order is undecided, since the lowest states are too close to rank with confidence. DFT often gives a metal weak moments that the real one lacks, so this one's may not be real."]}, "run_times": {"relaxation_and_ground_state": ["The learned potential PET-MAD, first guess at the structure, which DFT may not use (10 atoms): 12 s on 4 vCPUs (AMD EPYC).", "r²SCAN single point, 7 runs: from 14 s (10 atoms, 144 k-points, light settings) to 85 s (20 atoms, 72 k-points, spin-polarised, light settings) on 4 vCPUs (AMD EPYC), summing to 4.9 min.", "r²SCAN single point, 9 runs (spin-polarised): from 28 s (10 atoms, 512 k-points) to 54 s (20 atoms, 72 k-points, light settings) on 16 vCPUs (AMD EPYC), summing to 6.1 min.", "r²SCAN relaxation (10 atoms, 192 k-points, spin-polarised, 5 steps): 26 s on 16 vCPUs (AMD EPYC).", "r²SCAN single point with band energies (10 atoms, 512 k-points, bands at 121 k-points, spin-polarised): 39 s on 16 vCPUs (AMD EPYC).", "r²SCAN single point with density of states (10 atoms, 147 k-points, 1,176-point k-mesh for the density of states, spin-polarised): 28 s on 16 vCPUs (AMD EPYC).", "r²SCAN+SOC single point with density of states (10 atoms, 147 k-points, 1,176-point k-mesh for the density of states): 73 s on 16 vCPUs (AMD EPYC).", "Together these used 2.7 vCPU-hours."]}}